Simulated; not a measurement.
{"formula": "ZnTiN2", "space_group": "P3m1", "property": "lattice thermal conductivity", "of": {"temperature_K": 300}, "method": {"name": "the phonons' Boltzmann equation by relaxation times, with three-phonon and isotope scattering, and wave-like tunnelling between branches, on forces from r²SCAN", "program": "The DFT code and phono3py 4.13, with our own scripts for the force constants", "known_error": "In our tests near 300 K, some in PBEsol, crystals that were too anharmonic for this method or had imaginary modes came out at 0.3 to 4 times the measured value."}, "notes": ["The crystal is taken as perfectly ordered, and any mixing of its elements on one kind of site, as in a solid solution, would usually lower the conductivity, and greatly if their masses differ widely.", "Wavevectors q are in the reciprocal axes of the conventional cell.", "The remaining notes are on the crystal's structure and ground state.", "The gap in r²SCAN is typically 20 to 30% too narrow, by our tests."], "caution": "Some of these results are doubtful; see the notes after them.", "values": {"conductivity_W_per_m_K": null}, "structure": {"cell": {"a": 3.065, "c": 5.201}, "sites": [["Zn", "1a", 0, 0, 0], ["Ti", "1b", "1/3", "2/3", 0.4513], ["N", "1a", 0, 0, 0.6289], ["N", "1c", "2/3", "1/3", 0.205]], "relaxed_in": "r²SCAN", "starting_structure": "a calculated one from the Alexandria database"}, "ground_state": {"method": "r²SCAN", "program": "dft", "energy_above_hull_meV_per_atom": 44, "magnetic_order": "none"}, "notes_on_the_results": {"notes": ["The conductivity isn't settled, since the fitted force constants give imaginary phonons, among them a long sound wave of 28i cm⁻¹ at q = (0, 1/12, 1/12) (in the Brillouin zone of P3m1), moving the atoms mostly perpendicular to c, with 51% of its kinetic energy on Ti, 36% on Zn and 13% on N, so the crystal may be unstable at 0 K in this method, though the error from the fit or the k-points can be as large in a soft mode.", "With the imaginary modes simply left out, phono3py gives 4.9 W/(m K) at 300 K, as a mean over directions, with principal values from 2.9 to 5.9. That is by relaxation times and tunnelling, and without four-phonon scattering. It may be far off, and counts as no value. In our test in DFT, five real crystals with modes of up to 110i cm⁻¹ came out at 0.3 to 1.9 times their measured conductivities.", "Its harmonic spectrum, by frozen waves, leaves it unsettled whether any mode is imaginary. The lowest came out at 2i cm⁻¹ at q = (0, 1/8, 1/8).", "The remaining notes are on the crystal's structure and ground state.", "The crystal lies 44 meV per atom above another structure of this formula, one from the Materials Project in space group Pna2_1."]}, "run_times": {"this_property": ["Drawing of randomly displaced supercells: 1 s on 4 vCPUs (AMD EPYC).", "r²SCAN single point, 150 runs: from 6 s (16 atoms, 3×3×3 k-mesh) to 25 s (32 atoms, 18 k-points) on 4 vCPUs (AMD EPYC), summing to 35 min.", "r²SCAN single point, 4 runs (32 atoms): from 12 s (45 k-points) to 15 s (48 k-points) on 16 vCPUs (AMD EPYC), summing to 53 s.", "r²SCAN DFPT permittivity and Born charges with their ground state (4 atoms, 375 k-points, further k-points of its own for the field's response): 22 s on 4 vCPUs (AMD EPYC).", "phono3py, harmonic phonons, after a fit of force constants to given forces (4 atoms, 3,971 q-points): 22 s on 16 vCPUs (AMD EPYC).", "phono3py, phonon Boltzmann transport by relaxation times with three-phonon scattering, after a fit of force constants to given forces (4 atoms, 3,971 q-points): 4.0 min on 16 vCPUs (Intel Xeon).", "Together these used 3.8 vCPU-hours."]}}